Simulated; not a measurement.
{"formula": "SrLa4Te5", "space_group": "I4/mmm", "property": "Bader charges", "method": {"name": "r²SCAN+rVV10, with Bader's analysis of the density", "program": "our DFT code", "known_error": "In our tests on over 100 crystals, our DFT code's and VASP's mean charges of an element differed by 0.01 e in the median, and by about 0.3 e at most, in perchlorates, where our DFT code's match a calculation with all the electrons."}, "notes": ["A Bader charge is not an oxidation state: in a salt it's usually smaller, and in an alloy it also counts how the atoms share the space.", "Our own script averages the atoms' charges, and gives any maximum of the density on a bond between two like atoms of a non-metal or metalloid to those atoms.", "Electrons between the atoms, as in an electride, count as an atom's unless the density has a maximum there.", "The values leave out spin–orbit coupling."], "values": {"mean_charges_e": {"Sr": 1.42, "La": 1.51, "Te": -1.49}, "mean_basin_volumes_Å3": {"Sr": 19.7, "La": 25.0, "Te": 44.4}}, "structure": {"cell": {"a": 4.585, "c": 32.529}, "sites": [["Sr", "2a", 0, 0, 0], ["La", "4e", 0, 0, 0.2004], ["La", "4e", 0, 0, 0.3984], ["Te", "2b", 0, 0, 0.5], ["Te", "4e", 0, 0, 0.1003], ["Te", "4e", 0, 0, 0.2996]], "relaxed_in": "r²SCAN+rVV10", "starting_structure": "a calculated one from the Alexandria database"}, "ground_state": {"method": "r²SCAN+rVV10", "program": "our DFT code", "energy_above_hull_meV_per_atom": 15, "magnetic_order": "none"}, "run_times": {"this_property": ["Our DFT code, r²SCAN+rVV10 single point with Bader charges (10 atoms, 256 k-points): 56 s on 4 vCPUs (AMD EPYC)."]}}